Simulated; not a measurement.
{"formula": "CsTaB2O6", "space_group": "Pmn2_1", "property": "refractive index and optical absorption", "method": {"name": "r²SCAN by independent particles, moved to HSE06's gap, without excitons, local fields, phonons or spin–orbit coupling", "program": "dft", "known_error": "In our tests on 54 crystals with direct gaps over 1.2 eV, it missed the refractive index measured below the gap by 3% on average, while Abbe numbers were about a quarter too high, and absorption near the edge was often only half the measured."}, "notes": ["The onsets share the error of HSE06's gap. In our tests on 35 oxides of early transition metals to which it gave over 4 eV, HSE06's gap was always wider than the measured one, mostly an edge of absorption, by 1.0 eV on average.", "The remaining notes are on the crystal's structure and ground state.", "In a wide-gap oxide of Ti, V, Nb, Ta, Mo or W, the gap in r²SCAN is typically 0 to 15% below the measured edge of absorption, by our tests."], "values": {"refractive_index_at_long_wavelengths": 1.76, "electronic_permittivity": 3.09, "refractive_index_at_589_nm": 1.79, "refractive_index_at_589_nm_by_polarisation": {"along a": 1.77, "along b": 1.8, "along c": 1.79}, "birefringence_at_long_wavelengths": 0.027, "birefringence_at_589_nm": 0.035, "abbe_number": 38, "onset_of_direct_absorption_at_1_per_μm_eV": 5.59, "onset_above_band_gap_eV": 0.63, "onset_of_direct_absorption_at_10_per_μm_eV": 5.86, "direct_absorption_at_589_nm_per_μm": 0, "efficiency_of_an_ideal_solar_cell_0.5_μm_thick_by_direct_absorption_percent": 0.0}, "structure": {"cell": {"a": 7.606, "b": 3.91, "c": 9.834}, "sites": [["Cs", "2a", 0, -0.0164, 0], ["Ta", "2a", 0, 0.5592, 0.3852], ["B", "4b", 0.1626, 0.4938, 0.6741], ["O", "2a", 0, 0.0382, 0.3827], ["O", "2a", 0, 0.4806, 0.7402], ["O", "4b", 0.1756, 0.5334, 0.5378], ["O", "4b", 0.1914, 0.5368, 0.2517]], "relaxed_in": "r²SCAN", "starting_structure": "a measured one from the Crystallography Open Database"}, "ground_state": {"method": "r²SCAN", "program": "dft", "energy_above_hull_meV_per_atom": 0, "magnetic_order": "none"}, "notes_on_the_results": {"notes": ["Every transition is moved up by 1.07 eV, which makes the least direct gap 5.27 eV, as in HSE06. The band gap in HSE06 is 4.97 eV, and without phonons nothing is absorbed between the two.", "The transition across r²SCAN's least direct gap, at Γ, is forbidden or nearly so: its Kane energy 2|p|²/m is under 0.01 eV. The first transition at that point whose mean Kane energy is 1 eV or more lies 0.64 eV higher.", "Direct absorption that is under 1 per μm, but can still matter in a thick piece, begins at the least direct gap of 5.27 eV.", "Some polarisation reaches 1 per μm at 5.48 eV, and at 5.66 eV all of them do, a spread of 0.18 eV. By axis, it is first reached at 5.48 eV along a, 5.66 eV along b and 5.62 eV along c.", "Up to 12 eV, the mean ε₂, smoothed, has peaks of 4.3 at 7.3 eV and 1.1 at 8.7 eV."]}, "run_times": {"this_property": ["HSE06 single point with band energies (20 atoms, 20 k-points, bands at 6 k-points): 14 s on 16 vCPUs (AMD EPYC).", "r²SCAN single point with independent-particle optics, 2 runs (20 atoms, 60 k-points): 32 s (1 k-point for the optics, 46 empty bands) and 8.4 min (72 empty bands) on 4 vCPUs (AMD EPYC).", "Together these used 40 vCPU-minutes."]}}